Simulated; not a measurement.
{"formula": "Mg3Au4Ga2", "space_group": "C2/m", "property": "electric field gradients and quadrupole couplings", "method": {"name": "r²SCAN", "program": "dft", "known_error": "These runs use's own PAW data, which differ from the ground state's."}, "notes": ["The gradients are for atoms at rest. Vzz is the tensor's principal value of largest size. A coupling is the size of eQVzz/h, for the isotope's tabulated quadrupole moment Q (Stone, IAEA, INDC(NDS)-0833, 2021). A site's number counts its element's sites in the structure's order.", "Spin–orbit coupling is left out, which can move the gradients at and beside Au. In our tests it moved some heavy elements' by next to nothing, and Bi's in Bi₂Se₃ by over half."], "caution": "Some of these results are doubtful; see the notes after them.", "values": {"sites": {"Mg1": {"Vzz_1e21_V_per_m2": 0.96, "asymmetry": 0.15, "isotope": "25Mg", "quadrupole_coupling_size_MHz": 4.63, "highest_NQR_line_MHz": 1.38}, "Mg2": {"Vzz_1e21_V_per_m2": 0.75, "asymmetry": 0.35, "isotope": "25Mg", "quadrupole_coupling_size_MHz": 3.59, "highest_NQR_line_MHz": 1.05}, "Au1": {"Vzz_1e21_V_per_m2": 9.56, "asymmetry": 0.77, "Vzz_axis": "at 45° to its shortest bond (to Ga)", "isotope": "197Au", "quadrupole_coupling_size_MHz": 126, "highest_NQR_line_MHz": 69.2}, "Au2": {"Vzz_1e21_V_per_m2": -1.58, "asymmetry": 0.67, "Vzz_axis": "at 14° to its shortest bond (to Ga)", "isotope": "197Au", "quadrupole_coupling_size_MHz": 20.9, "highest_NQR_line_MHz": 11.2}, "Ga": {"Vzz_1e21_V_per_m2": -3.28, "asymmetry": 0.15, "isotope": "69Ga", "quadrupole_coupling_size_MHz": 13.6, "highest_NQR_line_MHz": 6.81}}}, "structure": {"cell": {"a": 7.97, "b": 4.571, "c": 9.114, "beta": 101.89}, "sites": [["Mg", "2a", 0, 0, 0], ["Mg", "4i", 0.3861, 0, 0.2218], ["Au", "4i", 0.075, 0, 0.3317], ["Au", "4i", 0.3086, 0, 0.9084], ["Ga", "4i", 0.2418, 0, 0.6069]], "relaxed_in": "r²SCAN", "starting_structure": "a calculated one from the Alexandria database"}, "ground_state": {"method": "r²SCAN", "program": "dft", "energy_above_hull_meV_per_atom": 33, "magnetic_order": "none"}, "notes_on_the_results": {"notes": ["At Au2, a coarser mesh of k-points changes the gradient by 19%.", "By Löwdin's projections in the DFT code, Au1's d orbitals hold 9.68 electrons, and dxy + dx²−y² − (dxz + dyz)/2 − dz² is −0.03, with z along the axis of Vzz; Au2's d orbitals hold 9.80 electrons, and dxy + dx²−y² − (dxz + dyz)/2 − dz² is +0.03, with z along the axis of Vzz. These counts move charge from anions to cations, so they compare only between sites with like neighbours, and to about 0.03 electron. A positive imbalance makes Vzz more positive, but uneven p orbitals, which aren't counted, often outweigh it.", "The gradient at Au1 and Au2 is less sure than the known error says. Those of linear gold(I) were 11 to 38% too small, and those of square-planar gold(III) up to 1.9 mm/s off, most of all where the measured one is near zero.", "At Mg1, Mg2 and Ga, a coarser mesh of k-points may change the gradient by up to a quarter, or by 0.04 × 10²¹ V/m² where it is small."]}, "run_times": {"this_property": ["r²SCAN single point with electric field gradients (9 atoms, 2,592 k-points): 62 s on 16 vCPUs (Intel Xeon).", "r²SCAN single point with electric field gradients on a coarser k-mesh as a check (9 atoms, 1,176 k-points): 3.7 min on 4 vCPUs (Intel Xeon).", "r²SCAN single point (9 atoms, 576 k-points): 15 s on 16 vCPUs (AMD EPYC).", "Together these used 35 vCPU-minutes."]}}